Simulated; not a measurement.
{"formula": "CdS", "space_group": "P4_2/mnm", "property": "band gap", "method": {"name": "HSE06, without phonons or spin–orbit coupling, but for the values that name the coupling", "program": "dft", "known_error": "In our tests on 150 semiconductors to which it gave 1 to 4 eV, HSE06 missed the measured gap by 0.3 eV on average, and was up to about 1 eV too narrow in ionic ones."}, "caution": "The crystal's structure or ground state is in some doubt; see the notes after the results.", "structure": {"cell": {"a": 7.077, "c": 4.196}, "sites": [["Cd", "4f", 0.1783, 0.1783, 0], ["S", "4g", 0.1852, 0.8148, 0]], "relaxed_in": "r²SCAN+rVV10", "starting_structure": "a calculated one from the Alexandria database"}, "values": {"band_gap_eV": 2.33, "gap_type": "direct", "valence_top_at": "Γ", "conduction_bottom_at": "Γ", "least_direct_gap_eV": 2.33, "band_gap_with_spin_orbit_eV": 2.31}, "measured": ["Measured on CdS (P63mc): band gap 2.4 eV (295 K).", "Measured on CdS (P63mc): band gap 2.4 eV (bulk).", "Measured on CdS (hexagonal, P63mc): band gap 2.42 eV.", "Measured on CdS (wurtzite, P63mc): band gap 2.42 eV (at Γ).", "Measured on CdS (hexagonal (greenockite)): band gap 2.42 eV (direct).", "Measured on CdS (greenockite, P63mc): band gap 2.4 eV."], "ground_state": {"method": "r²SCAN+rVV10", "program": "dft", "energy_above_hull_meV_per_atom": 47, "band_gap_eV": 1.7, "magnetic_order": "none"}, "notes_on_the_results": {"notes": ["The gap with spin–orbit coupling is HSE06's, less the 0.02 eV that the coupling takes from the gap in r²SCAN on this structure.", "The remaining notes are on the crystal's structure and ground state.", "The crystal lies 47 meV per atom above another structure of this formula, a measured one (COD 1011054) in space group P6_3mc."]}, "run_times": {"this_property": ["HSE06 single point with band energies (8 atoms, 54 k-points, bands at 1 k-point): 13 s on 16 vCPUs (AMD EPYC).", "r²SCAN single point, 2 runs (8 atoms): 6 s (48 k-points) and 11 s (180 k-points) on 4 vCPUs (AMD EPYC).", "r²SCAN single point with band energies, 2 runs (8 atoms, 48 k-points): 7 s (bands at 3 k-points) and 12 s (bands at 47 k-points) on 4 vCPUs (AMD EPYC).", "r²SCAN+SOC single point with band energies (8 atoms, 48 k-points, with a search for the band edges over many further k-points): 7 s on 16 vCPUs (AMD EPYC).", "Together these used 7.7 vCPU-minutes.", "Of these, the runs added for a study of the band edges with spin–orbit coupling (methods run: r²SCAN, r²SCAN+SOC) used 4.3 vCPU-minutes.", "A calculation may also rest on runs that weren't added for it."]}}